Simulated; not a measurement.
{"formula": "YCo3Si2", "space_group": "Imma", "property": "electric field gradients and quadrupole couplings", "method": {"name": "r²SCAN", "program": "dft", "known_error": "In our tests on 74 crystals, 83 quadrupole couplings of various elements lay typically 10% from the measured ones, and within 25% four times in five, though small ones can be far off."}, "notes": ["The gradients are for atoms at rest. Vzz is the tensor's principal value of largest size. A coupling is the size of eQVzz/h, for the isotope's tabulated quadrupole moment Q (Stone, IAEA, INDC(NDS)-0833, 2021). A site's number counts its element's sites in the structure's order.", "The remaining notes are on the crystal's structure and ground state.", "r²SCAN puts the magnetic metals Cr, Fe and Co too low in energy beside many of their compounds, so one that has been made can seem unstable, most of all where that element is among its competing phases."], "caution": "Some of these results are doubtful; see the notes after them.", "values": {"sites": {"Y": {"Vzz_1e21_V_per_m2": 6.08, "asymmetry": 0.29}, "Co1": {"Vzz_1e21_V_per_m2": -2.13, "asymmetry": 0.07, "Vzz_axis": "at 84° to its shortest bond (to Si)", "isotope": "59Co", "quadrupole_coupling_size_MHz": 21.6, "highest_NQR_line_MHz": 4.63}, "Co2": {"Vzz_1e21_V_per_m2": 2.18, "asymmetry": 0.31, "Vzz_axis": "at 42° to its shortest bond (to Si)", "isotope": "59Co", "quadrupole_coupling_size_MHz": 22.2, "highest_NQR_line_MHz": 4.7}, "Si": {"Vzz_1e21_V_per_m2": -3.22, "asymmetry": 0.58}}}, "structure": {"cell": {"a": 6.79, "b": 9.01, "c": 5.214}, "sites": [["Y", "4e", 0, 0.25, 0.7174], ["Co", "4c", 0.25, 0.25, 0.25], ["Co", "8f", 0.2778, 0, 0], ["Si", "8h", 0, 0.0798, 0.2041]], "relaxed_in": "r²SCAN", "starting_structure": "a guess, made by putting other elements into another crystal's structure, and relaxing or resizing it with learned potentials"}, "ground_state": {"method": "r²SCAN", "program": "dft", "energy_above_hull_meV_per_atom": 26, "magnetic_order": "none"}, "notes_on_the_results": {"notes": ["By Löwdin's projections, Co1's d orbitals hold 8.03 electrons, and dxy + dx²−y² − (dxz + dyz)/2 − dz² is −0.12, with z along the axis of Vzz; Co2's d orbitals hold 8.02 electrons, and dxy + dx²−y² − (dxz + dyz)/2 − dz² is +0.17, with z along the axis of Vzz. These counts move charge from anions to cations, so they compare only between sites with like neighbours, and to about 0.03 electron. A positive imbalance makes Vzz more positive, but uneven p orbitals, which aren't counted, often outweigh it.", "At Y and Si, a coarser mesh of k-points may change the gradient by up to a quarter, or by 0.04 × 10²¹ V/m² where it is small."]}, "run_times": {"this_property": ["r²SCAN single point with electric field gradients, 2 runs (12 atoms): 9 s (600 k-points) and 17 s (1,152 k-points) on 16 vCPUs (AMD EPYC).", "r²SCAN single point (12 atoms, 600 k-points): 12 s on 16 vCPUs (AMD EPYC).", "Together these used 10 vCPU-minutes."]}}